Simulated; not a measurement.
{"formula": "Mg2SiO4", "space_group": "Imma", "property": "point defect", "of": {"defect": "Li on Mg's site", "site": ["Mg", "4a", 0, 0, 0]}, "method": {"name": "r²SCAN supercell at one k-point, searched from several starting structures in PBEsol, corrected for its size, and set against HSE06's band edges", "program": "VASP 6.6.1, with our DFT code for the band edges and the permittivity, and pydefect 0.10.1 for the correction", "known_error": "Twenty-four acceptors' levels were 0.26 eV from measured ones on average, and mostly too deep, and localised holes were up to 0.8 eV too deep; formation energies were 0.5 eV off for Schottky and Frenkel pairs, nearly all in halides, and a like calculation of neutral oxygen vacancies was 0.8 eV off."}, "notes": ["Charges from +1 to −1 were calculated, in a supercell of 112 atoms whose images lie 10.0 Å apart. There, at one mean-value k-point, away from Γ, VASP relaxed nine defect structures with PBEsol, and then, with r²SCAN, the best at each charge that the defect held. A relaxation stops, often at its first step in the second functional, once it is predicted to gain under 4 meV more in the first or 8 meV in the second, and that gain is counted. One that runs out of steps may have up to 50 meV left. The size correction (after Kumagai and Oba) uses a static permittivity of 7.4 to 7.9 by axis. Of three sites it is on the one that is lowest at a charge of −1, by 0.33 and 0.38 eV in PBEsol. Its other charges were started only there, and on another site its levels may differ.", "The remaining notes are on the crystal's structure and ground state.", "The measured crystal that matches it was made under high pressure, and may be only metastable at normal pressure.", "A real form can lie above another if it is made at high pressure or temperature. DFT can also misrank two forms, as r²SCAN puts rutile above anatase, and hcp Co above bcc.", "The gap in r²SCAN is typically 20 to 30% too narrow, by our tests."], "caution": "Some of these results are doubtful; see the notes after them.", "values": {"host_band_gap_eV": 6.63, "stable_charges": [0, -1], "further_charges_may_be_stable": true, "transition_levels": [{"charges": "0/-1", "above_valence_band_eV": 1.34, "below_conduction_band_eV": 5.29, "kind": "hole localised at the defect"}], "formation_energy_with_fermi_level_at_valence_band_top_eV": {"+1": 2.4, "0": 1.66, "-1": 3.0}, "formation_energy_with_fermi_level_in_mid_gap_eV": -0.31, "growth_for_these_energies": {"favours_the_defect": "most", "chemical_potentials_from_elements_at_0_K_eV": {"Li": -2.97, "Mg": -4.8}, "in_equilibrium_with": ["the phases into which the crystal would decompose, in its place", "solid MgSiO₃ from the Materials Project", "solid Mg₃₂Si₁₆O₆₃(O₂)", "solid Li₂MgSiO₄ from the Materials Project"]}, "unpaired_electrons": {"0": 1, "-1": 0}, "capture_of_a_carrier": {"charge_before": 0, "captures": "electron", "zero_phonon_line_eV": 5.29, "relaxation_energy_eV": 1.32, "mean_phonon_energy_meV": 82, "huang_rhys_factor": 16.2, "classical_barrier_to_nonradiative_capture_eV": 2.97, "emission_peak_if_radiative_eV": 3.97, "emission_width_at_300_K_eV": 0.81}}, "structure": {"cell": {"a": 5.7, "b": 11.439, "c": 8.248}, "sites": [["Mg", "4a", 0, 0, 0], ["Mg", "4e", 0, 0.25, 0.0289], ["Mg", "8g", 0.25, 0.6275, 0.25], ["Si", "8h", 0, 0.1198, 0.3831], ["O", "4e", 0, 0.25, 0.2828], ["O", "4e", 0, 0.25, 0.7826], ["O", "8h", 0, 0.0098, 0.2553], ["O", "16j", 0.239, 0.1227, 0.4926]], "relaxed_in": "r²SCAN", "starting_structure": "a measured one from the Crystallography Open Database"}, "ground_state": {"method": "r²SCAN", "program": "our DFT code", "energy_above_hull_meV_per_atom": 38, "magnetic_order": "none"}, "notes_on_the_results": {"notes": ["Aligned by the mean electrostatic potential, HSE06's valence-band top lies 0.90 eV below r²SCAN's, and its conduction-band bottom 0.18 eV above r²SCAN's, whose gap is 5.56 eV with the supercell's settings. Unless it is said below, a deep level stays put while those edges move, so its depth changes by that edge's shift.", "At the level (0/−1) the hole is localised on a single O (one with 1 Li, 2 Mg and 1 Si neighbours). Its energy is taken from the orbital that it empties, in the distorted cell with that orbital filled, since r²SCAN would spread it out, and moves with the valence-band top from r²SCAN to HSE06. It isn't known whether the defect can turn positive, since no starting structure put a second hole into the first one's distortion.", "At a charge of −1, it has 6 O at 2.06 to 2.16 Å, where Mg had 6 O at 2.05 to 2.11 Å. At a charge of 0 the defect has the localised hole. 76% of its orbital is on one O, with 6% on another O nearby. The first O's bond to Si, of 1.61 Å, lengthens by 0.09 Å, its 2 bonds to Mg, of 2.06 Å, lengthen by 0.15 Å, and its bond to Li, of 2.06 Å, lengthens by 0.22 Å.", "At a charge of +1 it or the atoms near it can rearrange, but the best such structure that was found misses being stable by 0.74 eV where it comes nearest: it has 6 O at 1.88 to 2.15 Å, where Mg had 6 O at 2.05 to 2.11 Å, and lies 0.3 Å off the site.", "These energies put the crystal 11 meV per atom above its competing phases of other formulas, which is within the functional's error, so it is taken as level with them, which narrows the chemical potentials' range or fixes them.", "At a charge of 0 the defect can capture an electron from the conduction-band bottom, which frees 5.29 eV. The atoms then move, by 1.5 amu^½ Å in mass-weighted distance, and give 1.32 eV to phonons, so the emission peaks at 3.97 eV. Of that relaxation, 0.38 eV is the correction for the cell's size, mostly for the ions' polarisation beyond it. The motion and its forces are only those within the cell. By the forces that set off that motion, the phonons' mean energy is 82 meV, and so the Huang–Rhys factor is 16. That makes the band 0.77 eV wide at half its height in the cold, and 0.81 eV at 300 K. The two states' parabolas cross 3.0 eV up, which is the classical barrier to capture without light. Any error in HSE06's gap passes into these energies. Stiff modes rule the phonons' mean energy, so the Huang–Rhys factor is a lower bound. In our tests in GaN, this method's emission peaks were 0.15 to 0.9 eV too low.", "By this method a hole also traps itself in the perfect crystal, by 1.04 eV, so no more than the rest of its depth binds it to the defect.", "O₂ is taken as no richer than at 1000 K and 1 bar, and all else is at 0 K. With the Fermi level less than 3.63 eV below the conduction-band bottom its energy is below zero, so it would form until it had pushed the Fermi level back.", "Only the nearest neighbours are listed, so longer bonds may be left out. HSE06 often makes so wide a gap too narrow, by a few tenths of an eV or, in the widest, by over 2 eV, so levels may lie further from one edge or both than is given, and one just inside the true gap may be missed. The edges' error also passes into the formation energies of charged states, and of those with a shallow or localised carrier.", "The remaining notes are on the crystal's structure and ground state.", "The crystal lies 38 meV per atom above another structure of this formula, a measured one (COD 9014297) in space group Pnma."]}, "run_times": {"this_property": ["Our DFT code, r²SCAN single point (28 atoms, 32 k-points): 9 s on 4 vCPUs (Intel Xeon 6975P-C).", "Our DFT code, HSE06 single point (28 atoms, 32 k-points): 71 s on 16 vCPUs (AMD EPYC).", "Our DFT code, r²SCAN single point with band energies (28 atoms, 75 k-points, bands at 4 k-points): 12 s on 4 vCPUs (Intel Xeon 6975P-C).", "Our DFT code, r²SCAN DFPT Γ-point phonons, permittivity and Born charges with their ground state (28 atoms, 32 k-points, further k-points of its own for the field's response): 82 s on 4 vCPUs (AMD EPYC 9R05).", "pydefect, finite-size charge corrections, 15 runs: 2 to 3 s each on 4 vCPUs (Intel Xeon), summing to 33 s.", "Its runs, timed or not, include those on the perfect crystal, and any on an element, but not those behind its hull of competing phases."]}}